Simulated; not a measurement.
{"formula": "ScTiCo4Al2", "space_group": "P4/mmm", "property": "magnetic moments under pressure", "method": {"name": "r²SCAN, from cells of slightly less and more volume with the shape and atoms relaxed, at 0 K", "program": "dft", "known_error": "In our tests of r²SCAN on three strongly magnetic metals, the net moment's fall with pressure was within 12% of the measured one in two of them, but three times too small in YFe₂, and in 29 crystals whose d ln m/d ln V was 1 or more, another meta-GGA found no magnetic order in half, and typically differed by a factor of two in the rest."}, "notes": ["The remaining notes are on the crystal's structure and ground state.", "r²SCAN can give a metal moments that are too large, or that the real one lacks, and can choose the wrong order."], "caution": "The crystal's structure or ground state is in some doubt; see the notes after the results.", "structure": {"cell": {"a": 4.145, "c": 5.949}, "sites": [["Sc", "1a", 0, 0, 0], ["Ti", "1d", 0.5, 0.5, 0.5], ["Co", "4i", 0, 0.5, 0.2609], ["Al", "1b", 0, 0, 0.5], ["Al", "1c", 0.5, 0.5, 0]], "relaxed_in": "r²SCAN", "starting_structure": "a guess, made by putting other elements into another crystal's structure, and relaxing or resizing it with learned potentials"}, "values": {"log_moment_slope_with_log_volume": 3.0, "hydrostatic_bulk_modulus_GPa": 145}, "ground_state": {"method": "r²SCAN", "program": "dft", "energy_above_hull_meV_per_atom": 0, "magnetic_order": "antiferromagnetic"}, "notes_on_the_results": {"notes": ["With 2% less and more volume (steps of 0.02 in ln V), and the shape and atoms relaxed, in the same magnetic order, the pressure changes by +3.04 and −2.75 GPa, which is a bulk modulus of 145 GPa. Each 1% of volume changes a by 0.33% and c by 0.34%.", "The integral of the spin density's size, which is 0.60 μB per atom, changes by −5.99% when squeezed and by +6.00% when stretched, so d ln m/d ln V is 3.00.", "The remaining notes are on the crystal's structure and ground state.", "In its magnetic order, a distortion strains the crystal by up to 1.1%, which is averaged out in the structure that is given."]}, "run_times": {"this_property": ["r²SCAN relaxation in a fixed cell, 6 runs (16 atoms, 432 k-points, spin-polarised): from 25 s (1 step) to 61 s (3 steps) on 16 vCPUs (AMD EPYC), summing to 4.8 min."]}}